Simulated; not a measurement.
{"formula": "C6H3Li2N3O7", "space_group": "P2_1", "property": "refractive index and optical absorption", "method": {"name": "r²SCAN+rVV10 by independent particles, moved to HSE06's gap, without excitons, local fields, phonons or spin–orbit coupling", "program": "dft", "known_error": "In our tests on 54 crystals with direct gaps over 1.2 eV, it missed the refractive index measured below the gap by 3% on average, while Abbe numbers were about a quarter too high, and absorption near the edge was often only half the measured."}, "notes": ["Local fields, which are strong in a molecule or a molecular ion, would lower the index most along its bonds, and can halve the birefringence, though they hardly changed a carbonate's.", "Coordinates of k are in the reciprocal axes of the conventional cell.", "The remaining notes are on the crystal's structure and ground state.", "The gap in r²SCAN+rVV10 is typically 20 to 30% too narrow, by our tests."], "caution": "The crystal's structure or ground state is in some doubt; see the notes after the results.", "structure": {"cell": {"a": 4.637, "b": 15.447, "c": 5.984, "beta": 96.22}, "sites": [["Li", "2a", 0.1692, 0, 0.3032], ["Li", "2a", 0.2663, 0.9301, 0.8617], ["C", "2a", -0.0008, 0.261, 0.0615], ["C", "2a", 0.1037, 0.1764, 0.1024], ["C", "2a", 0.0597, 0.3234, 0.8754], ["C", "2a", 0.1444, 0.6689, 0.5857], ["C", "2a", 0.2541, 0.7518, 0.6304], ["C", "2a", 0.2954, 0.1227, 0.9631], ["O", "2a", 0.0812, 0.8911, 0.1407], ["O", "2a", -0.0097, 0.4705, 0.4049], ["O", "2a", 0.3112, 0.0446, 1.0066], ["O", "2a", 0.2507, 0.3038, 0.744], ["O", "2a", 0.4282, 0.1602, 0.8147], ["O", "2a", 0.3659, 0.4154, 0.2729], ["O", "2a", 0.4146, 0.491, 0.5815], ["N", "2a", -0.0278, 0.6321, 0.7203], ["N", "2a", 0.1824, 0.7961, 0.8049], ["N", "2a", 0.2616, 0.4588, 0.4197], ["H", "2a", 0.2006, 0.6321, 0.4426], ["H", "2a", 0.3428, 0.2367, 0.7814], ["H", "2a", 0.4002, 0.7832, 0.5257]], "relaxed_in": "r²SCAN+rVV10", "starting_structure": "a measured one from the Crystallography Open Database"}, "values": {"refractive_index_at_long_wavelengths": 1.7, "electronic_permittivity": 2.89, "refractive_index_at_589_nm": 1.73, "refractive_index_at_589_nm_by_polarisation": {"at 42° from a": 1.57, "along b": 1.77, "at 36° from c": 1.85}, "birefringence_at_long_wavelengths": 0.255, "birefringence_at_589_nm": 0.276, "abbe_number": 30, "onset_of_direct_absorption_at_1_per_μm_eV": 4.48, "onset_above_band_gap_eV": 0.2, "onset_of_direct_absorption_at_10_per_μm_eV": 5.41, "direct_absorption_at_589_nm_per_μm": 0, "efficiency_of_an_ideal_solar_cell_0.5_μm_thick_by_direct_absorption_percent": 0.0}, "ground_state": {"method": "r²SCAN+rVV10", "program": "dft", "energy_above_hull_meV_per_atom": 351, "magnetic_order": "none"}, "notes_on_the_results": {"notes": ["Every transition is moved up by 1.42 eV, which makes the least direct gap 4.43 eV, as in HSE06. The band gap in HSE06 is 4.27 eV, and without phonons nothing is absorbed between the two.", "The transition across r²SCAN+rVV10's least direct gap, at the zone-boundary point k = (0.5, 0, −0.5), is weak: its Kane energy 2|p|²/m is 0.05 eV, as a mean over polarisations. That is summed over the 2 transitions within about 0.03 eV of the lowest. The first transition at that point whose mean Kane energy is 1 eV or more lies 1.05 eV higher.", "Some polarisation reaches 1 per μm at 4.44 eV, and at 4.54 eV all of them do, a spread of 0.10 eV. The first polarisation lies along b and the last at 16° from c, 90° apart.", "Up to 11 eV, the mean ε₂, smoothed, has peaks of 4.0 at 5.8 eV, 4.2 at 7.4 eV, 1.5 at 8.9 eV and 0.93 at 10.7 eV.", "The onsets share the error of HSE06's gap. In our tests on crystals other than halides to which it gave 4 to 6 eV, HSE06 missed 14 measured band gaps by 0.4 eV on average, nearly always too narrow, and 28 edges of absorption by as much, either way.", "The remaining notes are on the crystal's structure and ground state.", "Its volume ends 5% smaller than in the measured structure from which it began."]}, "run_times": {"this_property": ["HSE06 single point with band energies (42 atoms, 20 k-points, bands at 8 k-points): 85 s on 16 vCPUs (AMD EPYC).", "r²SCAN+rVV10 single point with independent-particle optics, 2 runs (42 atoms, 40 k-points): 30 s (1 k-point for the optics, 60 empty bands) and 4.0 min (103 empty bands) on 16 vCPUs (AMD EPYC).", "Together these used 94 vCPU-minutes."]}}